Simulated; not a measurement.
{"formula": "UOsB4", "space_group": "Cmmm", "property": "Mössbauer parameters", "of": {"nucleus": "189Os"}, "method": {"name": "r²SCAN", "program": "dft", "known_error": "These runs use the DFT code's usual PAW data, as the ground state did."}, "notes": ["The parameters are for atoms at rest. Velocities are for the γ ray of 36.2 keV. The coupling is eQVzz, for the ground level's tabulated quadrupole moment Q of +860 mb (Stone, IAEA, INDC(NDS)-0833, 2021).", "The hyperfine field rests on the calculated magnetic order, leaves out its orbital and dipolar parts, which can be as large, and isn't given as a value. It has hardly been tested at this nucleus, and may be several times off.", "The isomer shift is against a source of ¹⁸⁹Ir, from the density at the nucleus by a straight line that is fitted to the measured shifts of 5 sites. So few sites, none of them in an alloy, make the known error itself unsure, and three of them are complex ions, which we calculated in salts of our own choice. We haven't compared this nucleus's calculated couplings with measured ones.", "Spin–orbit coupling is left out, which can move the gradients at and beside U and Os. In our tests it moved some heavy elements' by next to nothing, and Bi's in Bi₂Se₃ by over half.", "The gradients are those of the magnetic state, whose order, uneven filling of the orbitals or slight distortion can give a site a gradient or an asymmetry that the structure's symmetry forbids.", "The remaining notes are on the crystal's structure and ground state.", "A partly filled 5f shell has several states in r²SCAN, and a calculation can end in one that is up to 0.1 eV per atom above the lowest, with another gap and another ranking of the magnetic orders. In our tests, r²SCAN's volumes for metals with moments on uranium ran from 4% too small to 7% too large.", "DFT can miss strong correlation in the 5f bands of uranium, so the real states at the Fermi level may be quite different.", "r²SCAN can give a metal moments that are too large, or that the real one lacks, and can choose the wrong order."], "caution": "The crystal's structure or ground state is in some doubt; see the notes after the results.", "structure": {"cell": {"a": 7.351, "b": 9.446, "c": 3.55}, "sites": [["U", "4i", 0, 0.2004, 0], ["Os", "4g", 0.3104, 0, 0], ["B", "4h", 0.1213, 0, 0.5], ["B", "4j", 0, 0.4078, 0.5], ["B", "8q", 0.2227, 0.3411, 0.5]], "relaxed_in": "r²SCAN", "starting_structure": "a calculated one from the Materials Project"}, "values": {"sites": {"Os": {"isomer_shift_mm_per_s": -0.1, "quadrupole_coupling_mm_per_s": -3.64, "Vzz_1e21_V_per_m2": -5.1, "asymmetry": 0.66, "Vzz_axis": "at 86° to its shortest bond (to B)", "contact_hyperfine_field_T": null}}}, "ground_state": {"method": "r²SCAN", "program": "dft", "energy_above_hull_meV_per_atom": 0, "magnetic_order": "antiferromagnetic"}, "notes_on_the_results": {"notes": ["At Os the calculation gives a contact hyperfine field of size 4.3 T.", "By Löwdin's projections in the DFT code, Os's d orbitals hold 6.70 electrons, and dxy + dx²−y² − (dxz + dyz)/2 − dz² is −0.07, with z along the axis of Vzz. These counts move charge from anions to cations, so they compare only between sites with like neighbours, and to about 0.03 electron. A positive imbalance makes Vzz more positive, but uneven p orbitals, which aren't counted, often outweigh it.", "The remaining notes are on the crystal's structure and ground state.", "The ground state's moments on uranium are the spins alone, without the orbital moments that spin–orbit coupling brings. The real moments on uranium, and their order, may be quite different, and in many such metals they vanish.", "In its magnetic order, a distortion shifts atoms by up to 0.01 Å, which is averaged out in the structure that is given."]}, "run_times": {"this_property": ["r²SCAN single point with electric field gradients (24 atoms, 792 k-points, spin-polarised): 1.7 min on 16 vCPUs (Intel Xeon).", "r²SCAN single point with electric field gradients on a coarser k-mesh as a check (24 atoms, 378 k-points, spin-polarised): 2.1 min on 16 vCPUs (Intel Xeon).", "r²SCAN single point (24 atoms, 432 k-points, spin-polarised): 2.8 min on 16 vCPUs (AMD EPYC).", "Together these used 1.7 vCPU-hours."]}}